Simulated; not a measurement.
{"formula": "Na2TiV2Se6", "space_group": "P-1", "property": "refractive index and optical absorption", "method": {"name": "r²SCAN by independent particles, moved to HSE06's gap, without excitons, local fields, phonons or spin–orbit coupling", "program": "dft", "known_error": "We have no test on magnets, and in our tests on 54 other crystals with direct gaps over 1.2 eV, it missed the refractive index measured below the gap by 3% on average."}, "notes": ["HSE06 can open a false gap in a magnetic chalcogenide, pnictide or intermetallic compound of V, Cr, Fe, Co or Ni that is really a metal, or make a real gap far too wide: in one of our tests three times the measured one.", "The onsets share the error of HSE06's gap. In our tests on 44 magnetic insulators of 3d metals, HSE06 missed the measured gap, mostly an edge of absorption, by 0.7 eV on average, and was usually too wide.", "Coordinates of k are in the reciprocal axes of the conventional cell.", "The remaining notes are on the crystal's structure and ground state.", "r²SCAN can choose the wrong magnetic order, or give one to a crystal that really has none."], "caution": "Some of these results are doubtful; see the notes after them.", "values": {"refractive_index_at_long_wavelengths": 3.76, "electronic_permittivity": 14.2, "refractive_index_at_589_nm": 2.63, "refractive_index_at_589_nm_by_polarisation": {"at 21° from a": 2.39, "at 16° from c": 2.86, "at 21° from b": 2.8}, "birefringence_at_long_wavelengths": 1.824, "birefringence_at_589_nm": 0.467, "abbe_number": null, "onset_of_direct_absorption_at_1_per_μm_eV": 0.7, "onset_above_band_gap_eV": 0.02, "onset_of_direct_absorption_at_10_per_μm_eV": 0.88, "direct_absorption_at_589_nm_per_μm": 23, "efficiency_of_an_ideal_solar_cell_0.5_μm_thick_by_direct_absorption_percent": 22.2}, "structure": {"cell": {"a": 6.332, "b": 7.389, "c": 10.904, "alpha": 105.26, "beta": 90.81, "gamma": 97.07}, "sites": [["Na", "2i", 0.0115, 0.4972, 0.3372], ["Na", "2i", 0.4867, 0.5015, 0.1616], ["Ti", "2i", 0.2531, 0.0002, 0.252], ["V", "2i", 0.2429, 0.0018, 0.9011], ["V", "2i", 0.2551, 0.9993, 0.5988], ["Se", "2i", 0.1138, 0.2196, 0.7889], ["Se", "2i", 0.1151, 0.2035, 0.1162], ["Se", "2i", 0.1179, 0.2015, 0.4546], ["Se", "2i", 0.3822, 0.8005, 0.0457], ["Se", "2i", 0.3838, 0.7947, 0.3836], ["Se", "2i", 0.3864, 0.7804, 0.7106]], "relaxed_in": "r²SCAN", "starting_structure": "a calculated one, made by putting other elements into a structure from the Materials Project or the Crystallography Open Database and relaxing it with the learned potential PET-OMat"}, "ground_state": {"method": "r²SCAN", "program": "dft", "energy_above_hull_meV_per_atom": 0, "magnetic_order": "ferromagnetic", "kind_of_order_is_decided_in_this_method": false}, "notes_on_the_results": {"notes": ["Every transition is moved up by 0.50 eV, which makes the least direct gap 0.67 eV, as in HSE06. That is also its band gap.", "The transition across r²SCAN's least direct gap, at a point near k = (0.27, 0.23, 0.08), is forbidden or nearly so: its Kane energy 2|p|²/m is under 0.01 eV. The first transition at that point whose mean Kane energy is 1 eV or more lies 1.53 eV higher.", "Some polarisation reaches 1 per μm at 0.68 eV, and at 0.82 eV all of them do, a spread of 0.14 eV. The first polarisation lies at 7° from c and the last at 17° from b, 82° apart.", "Up to 8 eV, the mean ε₂, smoothed by 0.1 eV, has peaks of 16 at 1.0 eV and 8.8 at 4.6 eV.", "Light of 589 nm lies above the direct gap, so the index there is the real part of a complex one, which we haven't tested and which can change fast with the wavelength. The mean index rises by 0.0005 from 656 to 486 nm, for an Abbe number of 3424.8, which doesn't count, since the crystal absorbs at or near those wavelengths.", "Sunlight (AM1.5G) offers 61.1 mA/cm² above the band gap of 0.67 eV, of which a film 500 nm thick on a mirror, with no reflection at its front, absorbs 60.4. With only the radiative loss of a perfect absorber with that gap, a film's efficiency would be 22.2%. That is as uncertain as the absorption near the edge.", "The shift exceeds the gap that it corrects, so the strength of the absorption near the edge is uncertain. Where that absorption is strong, the index is uncertain too, even at long wavelengths. In a magnet one shift for all transitions is crude, and those within an ion's own shell, which colour many such crystals, are missing.", "The remaining notes are on the crystal's structure and ground state.", "The crystal's relaxation began in space group C2/m with 11 atoms in the primitive cell, and didn't keep that symmetry.", "The magnetic order is undecided, since an order that lay near or below parallel spins in rougher runs has no final run on this structure.", "Calculated moments can open a gap as narrow as this crystal's in one that is really a metal, as r²SCAN's do in TaSe₂, though a real gap may also be wider."]}, "run_times": {"this_property": ["HSE06 single point with band energies, 3 runs (22 atoms, 18 k-points, spin-polarised): from 2.7 min (bands at 7 k-points) to 9.0 min (bands at 9 k-points) on 16 vCPUs, summing to 14 min.", "PBEsol+U single point, 6 runs (22 atoms, 8 k-points, spin-polarised): 28 to 53 s each on 4 vCPUs (Intel Xeon), summing to 4.7 min.", "PBEsol+U search for the lowest filling of the orbitals (22 atoms, 8 k-points, spin-polarised, light settings): 8.7 min on 4 vCPUs (Intel Xeon).", "r²SCAN single point with independent-particle optics (22 atoms, 90 k-points, 278 bands, k·p interpolation between the k-points, spin-polarised): 2.5 min on 16 vCPUs (AMD EPYC).", "r²SCAN single point with independent-particle optics (22 atoms, 90 k-points, 1 k-point for the optics, 58 empty bands, spin-polarised): 3.3 min on 16 vCPUs (Intel Xeon).", "Together these used 6.3 vCPU-hours."]}}